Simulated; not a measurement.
{"step": "Si3H8* → SiH3SiH2* + SiH3*", "covered_by": "Si*, 18 in the cell, or 15.6 a nm²", "face": "NiSi₂(111)", "about": "Part of a network of reactions for the thermal atomic layer deposition of NiSi2 on itself. The slab was cut from the crystal at rev-vdW-DF2's lattice (a = 5.437 Å), and is 10.9 Å thick, with its lowest 50% of atoms held and Si outermost. In rev-vdW-DF2 it had the lowest surface energy of 18 endings of 9 low-index faces that aren't polar, each in its smallest cell, at chemical potentials midway between those of the film's equilibria with its two neighbouring solids. In rev-vdW-DF2's tests of this slab with Cl, CO and an adatom, a finer k-mesh than the energies' moved an energy of adsorption by up to 0.02 eV (2.5%), a wider cell (where the site was the same) by 0.009 eV (1.1%), and more held layers by 0.01 eV (1.2%), where the percentages are of those energies' mean size.", "method": "Plane-wave PAW DFT in our DFT code. rev-vdW-DF2 made the structures and vibrations, from starts that learned potentials proposed, and r²SCAN+rVV10, optB88-vdW and RPBE are single points on those structures. optB88-vdW is close kin to rev-vdW-DF2, so their agreement shows little. RPBE has no dispersion, so it binds large fragments too weakly, to the slab and to each other. A star marks what is adsorbed. Energies are electronic, with no zero-point energy unless they say so. PET-MAD ran with D3 dispersion. The slab is Ni36Si72, with its lowest 54 atoms held, in a cell of 1.15 nm² by 32.5 Å, with a dipole correction. Its k-mesh is 2×2 shifted for structures and 3×3 shifted for energies, which are extrapolated from a Gaussian smearing of 0.2 eV. Each energy had a search for lower electronic states. rev-vdW-DF2's also tested for a magnet, and the other methods have spin only where it found one. In a bond or a structure the slab's atoms are marked (s) and the layer's (l), and z is from the slab's highest atom under the layer alone. Atoms count as bonded within 1.22 times the sum of their covalent radii plus 0.1 Å, and hollows of different stacking aren't told apart. Wavenumbers are with the slab held still, so by the reduced mass the stretch of a bond to one of its atoms is too low, by up to about half where that atom is much the lighter. The layer is held still too, so the stretch of a heavy atom's bond to one of its light atoms can be several times too low. The layer serves as the surface. Its atoms stay near their places in the lowest arrangement found in which all touch the slab, and none of the slab's moves by over about 1.8 Å. Each energy is taken against that layer alone. Whatever the equation names is added to the whole layer. Whether such a layer would form, or last at a process's temperature, isn't tested here. Each reactant and product is at its lowest found, in a cell of its own with the whole layer. But Si3H8* was sought by landing the free molecule, so a lower form may lie behind a barrier. A path may pass through such a form, and the values still count from the given one.", "the_layer_alone_in_rev-vdW-DF2": {"copies_by_their_bonds": {"Si to 1 Ni and 3 Si": 9, "Si to 1 Si": 9}, "contacts_of_bonding_length_between_copies": {"Si–Si": 27}}, "search": "The learned potential PET-MAD began 18 scans and 40 guesses with the bonds half made, and refined the lowest. DFT tried 3 of its lowest paths, and a lower one may exist. Moves between sites are taken to be faster than the step.", "known_errors": ["Against 15 barriers of small molecules on Ru, Rh, Ir and NiAl, derived from measurements (three are those of functionals that match molecular beams, one of them RPBE), the mean absolute error was 0.41 eV (46% of the mean size) in rev-vdW-DF2, 0.50 (55%) in r²SCAN+rVV10, 0.35 (39%) in optB88-vdW and 0.16 (18%) in RPBE. On average rev-vdW-DF2 put the 7 from the gas 0.56 eV (77%) too low, the 5 splittings on the surface 0.29 eV (31%) too low and the 3 recombinations 0.28 eV (22%) too high. In rev-vdW-DF2, 29 differences between them of over 0.2 eV (0.87 on average) were 58% off, and 86% had the right sign. So rev-vdW-DF2 missed our pass mark (0.2 eV and 25%, with differences under 50% off and 85% right in sign). RPBE met it. Trends between faces are barely tested. No measured case had a halogen, a precursor or a large ligand, or was on Mo or a silicide.", "That check is of clean faces. Among spectators only two values were checked, water's binding among O on Ru and CO's barrier to burning among O on Rh (with 0.44 of a layer, against the measured 0.5), and the mean absolute error was 0.18 eV (20% of the mean size) in rev-vdW-DF2, 0.33 (37%) in r²SCAN+rVV10, 0.18 (21%) in optB88-vdW and 0.27 (30%) in RPBE. These are too few for a pass.", "A lower arrangement may exist. A fragment that is no step's reactant has seldom had such a start.", "Of 161 random states and tops on covered faces, a search twice as long from another seed found one lower by over 0.1 eV for 29 (18%), by 1.12 eV at most, and only a higher one for 25. It found one for 1 of the 2 that had none.", "In 14 random cases with no spin in the narrower cells, VASP's r²SCAN+rVV10 gave the saddles' heights over their two ends within 0.008 eV of this program's on average (1.0% of their mean size), and 0.04 eV at worst."], "outcome": "The top is a saddle that was converged on DFT's forces, with a negative curvature along its mode. DFT relaxations from its two sides gave the structures before and after it. Those could stop at 0.05 eV/Å, so either may be a shelf and no true minimum.", "top_above_the_reactants_eV": {"covered": {"rev-vdW-DF2": 1.05, "r²SCAN+rVV10": 1.09, "optB88-vdW": 1.15, "RPBE": 1.3, "range": "0.25 eV, 22% of their mean size (0.10 eV without RPBE)"}, "clean": {"rev-vdW-DF2": 0.84, "r²SCAN+rVV10": 0.87, "optB88-vdW": 0.94, "RPBE": 1.05}}, "top_above_the_free_molecule_eV": {"covered": {"rev-vdW-DF2": 0.6, "r²SCAN+rVV10": 0.64, "optB88-vdW": 0.61, "RPBE": 1.61, "range": "1.01 eV, 117% of their mean size (0.04 eV without RPBE)", "signs": "agree"}, "clean": {"rev-vdW-DF2": 0.3, "r²SCAN+rVV10": 0.36, "optB88-vdW": 0.3, "RPBE": 1.35}}, "top_above_the_products_eV": {"covered": {"r²SCAN+rVV10": 2.98, "optB88-vdW": 3.2, "RPBE": 3.01}, "clean": {"rev-vdW-DF2": 1.83, "r²SCAN+rVV10": 2.09, "optB88-vdW": 1.91, "RPBE": 1.98}}, "reaction_energy_eV": {"covered": {"r²SCAN+rVV10": -1.89, "optB88-vdW": -2.05, "RPBE": -1.71, "signs": "agree"}, "clean": {"rev-vdW-DF2": -1.0, "r²SCAN+rVV10": -1.22, "optB88-vdW": -0.97, "RPBE": -0.93}}, "rise_of_the_top_from_the_clean_face_eV": {"rev-vdW-DF2": 0.3, "r²SCAN+rVV10": 0.28, "optB88-vdW": 0.3, "RPBE": 0.26, "range": "0.04 eV, 14% of their mean size (0.02 eV without RPBE)", "signs": "agree"}, "rates": {"about": "By transition-state theory, at kT/h over the highest in free energy of the top and the two sides, with no tunnelling, diffusion or count of equivalent paths. Where two fragments meet, a constant is per site, and is to be multiplied by both coverages. The adsorbate's atoms vibrate harmonically on a rigid slab, with imaginary modes and those under 50 cm⁻¹ raised to that, which understates the entropy of what is loosely bound. They leave out the layer's own vibrations and the entropy of its arrangements.", "°C": [200, 300, 400], "forward": {"rev-vdW-DF2_zero_point_change_to_the_top_eV": -0.04, "rev-vdW-DF2_prefactor_over_the_top_at_300_°C_per_s": "8.6e+11", "log10_rate_constant_per_s": {"rev-vdW-DF2": [1.2, 3.1, 4.4], "r²SCAN+rVV10": [0.8, 2.7, 4.1], "optB88-vdW": [0.1, 2.2, 3.6], "RPBE": [-1.4, 0.9, 2.6], "range": [2.6, 2.2, 1.8], "range_without_RPBE": [1.1, 0.9, 0.8]}}, "backward": {"rev-vdW-DF2_zero_point_change_to_the_top_eV": -0.05, "rev-vdW-DF2_prefactor_over_the_top_at_300_°C_per_s": "1.0e+12", "log10_rate_constant_per_s": {"rev-vdW-DF2": [-16.5, -11.5, -8.0], "r²SCAN+rVV10": [-19.2, -13.8, -9.9], "optB88-vdW": [-21.6, -15.7, -11.6], "RPBE": [-19.5, -14.0, -10.1], "range": [5.1, 4.2, 3.6], "range_without_RPBE": [5.1, 4.2, 3.6]}}, "from_the_gas": {"about": "Of an ideal gas that is trapped at every collision, and then either leaves or takes this step, on 15 sites a nm².", "collisions_per_site_and_s_at_10_Pa": [8400.0, 7600.0, 7000.0], "log10_chance_per_collision": {"rev-vdW-DF2": [-10.9, -9.7, -8.8], "r²SCAN+rVV10": [-11.4, -10.1, -9.1], "optB88-vdW": [-11.0, -9.7, -8.8], "RPBE": [-21.7, -18.6, -16.4], "range": [10.8, 8.9, 7.6], "range_without_RPBE": [0.5, 0.4, 0.3]}}}, "in_rev-vdW-DF2": {"apart": {"Si3H8*": "no bond to the slab", "SiH3SiH2*": "Si to 1 Si", "SiH3*": "Si to 1 Si"}, "along_the_path": {"before": {"eV_against_the_top_on_the_structures_mesh": -1.03, "parting_Si5–Si8_Å": 2.35, "bonded": "no bond to the slab"}, "top": {"eV_against_the_top_on_the_structures_mesh": 0.0, "parting_Si5–Si8_Å": 2.65, "bonded": "Si to 1 Si (×2)"}, "after": {"eV_against_the_top_on_the_structures_mesh": -1.6, "parting_Si5–Si8_Å": 4.25, "bonded": "Si to 1 Si (×2)"}}, "at_the_top": {"bonds_to_the_slab_Å": {"Si5–Si(l)": [2.65], "Si8–Si(l)": [2.67]}, "own_bonds_Å": {"Si1–H2": 1.5, "Si1–H3": 1.5, "Si1–H4": 1.49, "Si1–Si5": 2.35, "Si5–H6": 1.51, "Si5–H7": 1.52, "Si5–Si8": 2.65, "Si8–H9": 1.5, "Si8–H10": 1.52, "Si8–H11": 1.51}, "bader_charge_e": -0.1, "bader_charges_e": {"Si1": 1.96, "Si5": 1.18, "Si8": 1.84}, "work_function_eV": {"the_layer_alone": 4.77, "with_it": 4.78}, "wavenumbers_cm-1": "285i 40 48 63 74 99 131 157 177 244 392 401 421 476 493 505 593 614 811 839 856 901 907 937 960 1966 1991 2008 2021 2113 2129 2134 2149", "structure_Å": "Si1 0.00 0.00 5.93; H2 1.04 1.01 5.56; H3 0.40 -1.32 5.33; H4 -0.04 -0.13 7.42; Si5 -2.06 0.62 4.99; H6 -3.04 1.03 6.06; H7 -2.77 -0.62 4.45; Si8 -2.06 3.27 5.02; H9 -3.34 3.70 5.67; H10 -1.19 2.75 6.14; H11 -1.25 4.49 4.63; Si(l) -1.07 0.46 2.54; Si(l) -2.90 3.63 2.51"}}, "notes": ["Si3H8* is taken as it lands from the gas, with no full bond from its Si to the slab. A form with one may be much lower, and may be the one in which it lands on another face.", "In RPBE the reactant lies above the free molecule at this structure, so barriers and rates from that state mean little there."], "notes_on_the_results": {"doubts": ["SiH3SiH2* moves an atom of the slab or the layer by 1.4 Å, so it doesn't simply lie on the face as that was cut.", "SiH3* moves an atom of the slab or the layer by 1.41 Å, so it doesn't simply lie on the face as that was cut."]}, "run_times": ["a search for a fragment's layers with the learned potential PET-MAD (129 atoms): 3,088 s on 16 vCPUs (AMD EPYC).", "anneals by molecular dynamics, and relaxations with a learned potential, and not DFT (126 atoms): 99 s on one shared H100.", "relaxations with a learned potential, and not DFT (126 atoms): 1 s on one shared H100.", "rev-vdW-DF2 relaxation of a slab in our DFT code (126 atoms): 89 s on 16 vCPUs (AMD EPYC).", "rev-vdW-DF2 single point on a slab in our DFT code, with a search for lower electronic states, 4 runs (126 to 137 atoms): 61 to 525 s each on 16 vCPUs (AMD EPYC, Intel Xeon).", "a search for a fragment's poses with the learned potential PET-MAD (137 atoms): 900 s on 16 vCPUs (AMD EPYC).", "a search for a step's saddles with the learned potential PET-MAD (137 atoms): 2,604 s on 16 vCPUs (Intel Xeon).", "rev-vdW-DF2 search for a saddle and its ends in our DFT code, with the learned potential PET-MAD choosing the steps (137 atoms): 1,168 s on 16 vCPUs (AMD EPYC).", "r²SCAN+rVV10 single point on a slab in our DFT code, with a search for lower electronic states, 2 runs (126 to 137 atoms): 257 to 325 s each on 16 vCPUs (AMD EPYC, Intel Xeon).", "optB88-vdW single point on a slab in our DFT code, with a search for lower electronic states, 2 runs (126 to 137 atoms): 53 to 178 s each on 16 vCPUs (AMD EPYC, Intel Xeon).", "RPBE single point on a slab in our DFT code, with a search for lower electronic states, 2 runs (126 to 137 atoms): 45 to 130 s each on 16 vCPUs (AMD EPYC, Intel Xeon).", "rev-vdW-DF2 force constants of an adsorbate by finite differences in our DFT code, 2 runs (137 atoms): 465 to 545 s each on 16 vCPUs (AMD EPYC)."]}